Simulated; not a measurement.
{"formula": "CuFeIrO6", "space_group": "C2/c", "property": "Bader charges", "method": {"name": "r²SCAN+U (U = 3 eV on Cu and 2.5 eV on Fe), with Bader's analysis of the density", "program": "our DFT code", "known_error": "In our tests on over 100 crystals, our DFT code's and VASP's mean charges of an element differed by 0.01 e in the median, and by about 0.3 e at most, in perchlorates, where our DFT code's match a calculation with all the electrons."}, "notes": ["Sites are numbered by element in the order of the structure's list, and are given only where an element's atoms differ by 0.05 e or more.", "A Bader charge is not an oxidation state: in a salt it's usually smaller, and in an alloy it also counts how the atoms share the space.", "Our own script averages the atoms' charges, and gives any maximum of the density on a bond between two like atoms of a non-metal or metalloid to those atoms.", "The values leave out spin–orbit coupling.", "The remaining notes are on the crystal's structure and ground state.", "A non-collinear magnetic order, of which none was calculated, may be lower.", "The ground state's band edges weren't searched for again with spin–orbit coupling, so its gap with that may be too wide. The ground state's two gaps alone don't show whether spin–orbit coupling has inverted the bands.", "The magnetic orders were compared without spin–orbit coupling, which is strong on Ir, and can change which is lowest.", "r²SCAN+U can choose the wrong magnetic order, or give one to a crystal that really has none.", "Where Cu is beyond divalent, the gap and the moments can be false: r²SCAN with a U gave both to LaCuO₃, whose films are paramagnetic metals (Wang et al., arXiv:2504.07369, 2025).", "With a U, an order of the d orbitals can distort a crystal far more than it really does."], "caution": "The crystal's structure or ground state is in some doubt; see the notes after the results.", "values": {"mean_charges_e": {"Cu": 1.34, "Fe": 1.96, "Ir": 2.25, "O": -0.93}, "charges_of_unlike_sites_e": {"O1": -0.87, "O2": -0.96, "O3": -0.94}, "mean_basin_volumes_Å3": {"Cu": 9.1, "Fe": 6.9, "Ir": 10.6, "O": 11.3}}, "structure": {"cell": {"a": 5.174, "b": 8.391, "c": 8.71, "beta": 92.83}, "sites": [["Cu", "4a", 0, 0, 0], ["Fe", "4e", 0, 0.3326, 0.25], ["Ir", "4e", 0, 0.6729, 0.25], ["O", "8f", 0.1269, 0.5, 0.1318], ["O", "8f", 0.1551, 0.1679, 0.6269], ["O", "8f", 0.1691, 0.176, 0.1347]], "relaxed_in": "r²SCAN+U (U = 3 eV on Cu and 2.5 eV on Fe)", "starting_structure": "a calculated one from the Alexandria database"}, "ground_state": {"method": "r²SCAN+U", "program": "our DFT code", "energy_above_hull_meV_per_atom": 131, "magnetic_order": "antiferromagnetic", "kind_of_order_is_decided_in_this_method": false}, "notes_on_the_results": {"notes": ["The remaining notes are on the crystal's structure and ground state.", "The crystal's relaxation began in space group P-31c with 18 atoms in the primitive cell, and didn't keep that symmetry.", "The magnetic order is undecided, since the runs disagree on how the lowest states rank.", "Against the structure on which the magnetic orders were first compared, the lowest one's relaxation strains the crystal by up to 2.6% and shifts atoms by up to 0.09 Å.", "The crystal has moments on Ir, which has no U, and in our tests on such compounds so narrow a gap in r²SCAN+U was typically a seventh of HSE06's."]}, "run_times": {"this_property": ["Our DFT code, r²SCAN+U single point with Bader charges (36 atoms, 108 k-points, spin-polarised): 72 s on 16 vCPUs (Intel Xeon)."]}}